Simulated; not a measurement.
{"series": "Ions by the loss of PMe3 from MCl3(PMe3), in the gas", "what_changes": "the central atom, M", "about": "These values are gathered from the members' own records, and the series may have further members that aren't given here. A pair of members is compared in the methods that have both. The methods disagree on it if two put it in opposite orders, each by more than any stated margin, and it's otherwise too close to tell if one is within that margin. Signs are counted likewise. A percentage is null where the mean size is within the margin. Agreement between methods doesn't show that they're right.", "quantities": [{"quantity": "the threshold at 0 K of dissociative ionisation, in eV", "methods_and_checks": ["A threshold is the least energy that an electron has to bring for the parts at rest, with no barrier or resonance calculated, and a negative one means that the step gives out energy. Single points in PySCF, in a triple-zeta basis with diffuse functions (quadruple zeta for CCSD(T)), on ωB97X-D3(BJ) structures, with a shared spin–orbit shift and, unless the value is vertical, zero-point energy. A member may never have been made. Each ion has the lowest form that any start reached. Other isomers weren't searched for, and may lie lower. The check that follows covers only the members that are marked as within it. On 16 measured thresholds of dissociative ionisation (of halomethanes, three hydrides and three carbonyls), ωB97M-V is off by a mean of 0.25 eV (2.1%), which passes the limit of 3% that was set beforehand, as do its trends."], "members": [{"member": "e⁻ + ScCl3(PMe3) → ScCl3⁺ + PMe3 + 2 e⁻", "ωB97M-V": 12.47, "PBE0-D3(BJ)": 12.39, "r²SCAN-D4": 12.25, "B2GP-PLYP-D3(BJ)": 12.67}, {"member": "e⁻ + YCl3(PMe3) → YCl3⁺ + PMe3 + 2 e⁻", "ωB97M-V": 12.04, "PBE0-D3(BJ)": 11.95, "r²SCAN-D4": 11.81, "B2GP-PLYP-D3(BJ)": 12.22}, {"member": "e⁻ + LaCl3(PMe3) → LaCl3⁺ + PMe3 + 2 e⁻", "ωB97M-V": 11.35, "PBE0-D3(BJ)": 11.28, "r²SCAN-D4": 11.13, "B2GP-PLYP-D3(BJ)": 11.55}, {"member": "e⁻ + MoCl3(PMe3) → MoCl3⁺ + PMe3 + 2 e⁻", "note": "The doublet of MoCl3(PMe3) lies too close to its quartet to be sure of its spin.", "ωB97M-V": 10.55, "PBE0-D3(BJ)": 10.54, "r²SCAN-D4": 10.29, "B2GP-PLYP-D3(BJ)": 10.48}, {"member": "e⁻ + BCl3(PMe3) → BCl3⁺ + PMe3 + 2 e⁻", "ωB97M-V": 12.66, "PBE0-D3(BJ)": 12.64, "r²SCAN-D4": 12.44, "B2GP-PLYP-D3(BJ)": 12.73, "CCSD(T)": 12.81}, {"member": "e⁻ + AlCl3(PMe3) → AlCl3⁺ + PMe3 + 2 e⁻", "ωB97M-V": 12.92, "PBE0-D3(BJ)": 12.9, "r²SCAN-D4": 12.76, "B2GP-PLYP-D3(BJ)": 13.04, "CCSD(T)": 13.08}, {"member": "e⁻ + InCl3(PMe3) → InCl3⁺ + PMe3 + 2 e⁻", "ωB97M-V": 12.49, "PBE0-D3(BJ)": 12.41, "r²SCAN-D4": 12.32, "B2GP-PLYP-D3(BJ)": 12.62}], "agreement": {"margin": 0.05, "all methods": {"on_each_member's_sign": {"agree": 7, "disagree": 0}, "on_each_pair's_order": {"agree": 20, "disagree": 0, "too_close_to_tell": 1}}, "PBE0-D3(BJ) against ωB97M-V": {"on_each_member's_sign": {"agree": 7, "disagree": 0}, "on_each_pair's_order": {"agree": 20, "disagree": 0, "too_close_to_tell": 1}, "mean_difference": -0.0529, "mean_absolute_difference_as_percent_of_the_mean_size": 0.4, "mean_absolute_difference_in_changes_between_members_as_percent_of_their_mean_size": 4.1}, "r²SCAN-D4 against ωB97M-V": {"on_each_member's_sign": {"agree": 7, "disagree": 0}, "on_each_pair's_order": {"agree": 20, "disagree": 0, "too_close_to_tell": 1}, "mean_difference": -0.211, "mean_absolute_difference_as_percent_of_the_mean_size": 1.8, "mean_absolute_difference_in_changes_between_members_as_percent_of_their_mean_size": 4.1}, "B2GP-PLYP-D3(BJ) against ωB97M-V": {"on_each_member's_sign": {"agree": 7, "disagree": 0}, "on_each_pair's_order": {"agree": 20, "disagree": 0, "too_close_to_tell": 1}, "mean_difference": 0.119, "mean_absolute_difference_as_percent_of_the_mean_size": 1.1, "mean_absolute_difference_in_changes_between_members_as_percent_of_their_mean_size": 11.1}, "CCSD(T) against ωB97M-V": {"on_each_member's_sign": {"agree": 2, "disagree": 0}, "on_each_pair's_order": {"agree": 1, "disagree": 0}, "mean_difference": 0.155, "mean_absolute_difference_as_percent_of_the_mean_size": 1.2, "mean_absolute_difference_in_changes_between_members_as_percent_of_their_mean_size": 3.8}}}, {"quantity": "the threshold at 0 K of dissociative attachment, with the electron on what remains, in eV", "methods_and_checks": ["A threshold is the least energy that an electron has to bring for the parts at rest, with no barrier or resonance calculated, and a negative one means that the step gives out energy. Single points in PySCF, in a triple-zeta basis with diffuse functions (quadruple zeta for CCSD(T)), on ωB97X-D3(BJ) structures, with a shared spin–orbit shift and, unless the value is vertical, zero-point energy. A member may never have been made. Each ion has the lowest form that any start reached. Other isomers weren't searched for, and may lie lower. Thresholds of attachment aren't checked against measurements."], "members": [{"member": "e⁻ + ScCl3(PMe3) → ScCl3⁻ + PMe3", "ωB97M-V": -0.38, "PBE0-D3(BJ)": -0.2, "r²SCAN-D4": -0.24, "B2GP-PLYP-D3(BJ)": -0.06}, {"member": "e⁻ + YCl3(PMe3) → YCl3⁻ + PMe3", "ωB97M-V": -0.01, "PBE0-D3(BJ)": 0.01, "r²SCAN-D4": -0.1, "B2GP-PLYP-D3(BJ)": 0.1}, {"member": "e⁻ + LaCl3(PMe3) → LaCl3⁻ + PMe3", "ωB97M-V": -0.13, "PBE0-D3(BJ)": -0.12, "r²SCAN-D4": -0.24, "B2GP-PLYP-D3(BJ)": -0.03}, {"member": "e⁻ + MoCl3(PMe3) → MoCl3⁻ + PMe3", "note": "The doublet of MoCl3(PMe3) lies too close to its quartet to be sure of its spin.", "ωB97M-V": -1.07, "PBE0-D3(BJ)": -0.83, "r²SCAN-D4": -0.79, "B2GP-PLYP-D3(BJ)": -0.78}, {"member": "e⁻ + BCl3(PMe3) → BCl3⁻ + PMe3", "ωB97M-V": 0.84, "PBE0-D3(BJ)": 0.82, "r²SCAN-D4": 0.65, "B2GP-PLYP-D3(BJ)": 0.87, "CCSD(T)": 0.77}, {"member": "e⁻ + AlCl3(PMe3) → AlCl3⁻ + PMe3", "ωB97M-V": 0.29, "PBE0-D3(BJ)": 0.26, "r²SCAN-D4": 0.16, "B2GP-PLYP-D3(BJ)": 0.34, "CCSD(T)": 0.22}, {"member": "e⁻ + InCl3(PMe3) → InCl3⁻ + PMe3", "ωB97M-V": -0.95, "PBE0-D3(BJ)": -0.86, "r²SCAN-D4": -0.99, "B2GP-PLYP-D3(BJ)": -0.8}], "agreement": {"margin": 0.05, "all methods": {"on_each_member's_sign": {"agree": 5, "disagree": 1, "too_close_to_tell": 1}, "on_each_pair's_order": {"agree": 19, "disagree": 1, "too_close_to_tell": 1}}, "PBE0-D3(BJ) against ωB97M-V": {"on_each_member's_sign": {"agree": 6, "disagree": 0, "too_close_to_tell": 1}, "on_each_pair's_order": {"agree": 20, "disagree": 0, "too_close_to_tell": 1}, "mean_difference": 0.07, "mean_absolute_difference_as_percent_of_the_mean_size": 16.1, "mean_absolute_difference_in_changes_between_members_as_percent_of_their_mean_size": 15.0}, "r²SCAN-D4 against ωB97M-V": {"on_each_member's_sign": {"agree": 6, "disagree": 0, "too_close_to_tell": 1}, "on_each_pair's_order": {"agree": 19, "disagree": 1, "too_close_to_tell": 1}, "mean_difference": -0.02, "mean_absolute_difference_as_percent_of_the_mean_size": 26.7, "mean_absolute_difference_in_changes_between_members_as_percent_of_their_mean_size": 23.5}, "B2GP-PLYP-D3(BJ) against ωB97M-V": {"on_each_member's_sign": {"agree": 5, "disagree": 0, "too_close_to_tell": 2}, "on_each_pair's_order": {"agree": 19, "disagree": 0, "too_close_to_tell": 2}, "mean_difference": 0.15, "mean_absolute_difference_as_percent_of_the_mean_size": 28.6, "mean_absolute_difference_in_changes_between_members_as_percent_of_their_mean_size": 16.3}, "CCSD(T) against ωB97M-V": {"on_each_member's_sign": {"agree": 2, "disagree": 0}, "on_each_pair's_order": {"agree": 1, "disagree": 0}, "mean_difference": -0.07, "mean_absolute_difference_as_percent_of_the_mean_size": 12.4, "mean_absolute_difference_in_changes_between_members_as_percent_of_their_mean_size": 0.0}}}]}